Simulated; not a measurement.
{"formula": "CoNiZnAl", "space_group": "F-43m", "property": "magnetocrystalline anisotropy and orbital moments", "method": {"name": "r²SCAN with spin–orbit coupling, in the projected form, by second variation, summed by tetrahedra", "program": "dft", "known_error": "On 20 ferromagnetic metals in our tests, given their measured structures and orders, it had the measured easy direction for 16 and the anisotropy constant within a factor of two for 10, but another order can reverse its sign. r²SCAN has no unique form for spins that can tilt. On 60 random magnets with small cells, in the DFT code but with smearing, older PAW data and coarser k-meshes, the spin–orbit part in its multicollinear form, which we trust less, differed from the projected form's by a median of 21%, and had the other sign for 6. In the projected form, second variation came within 10% of self-consistent runs for 56 of the 58 of those that had both."}, "notes": ["The anisotropy is for 0 K, and includes the dipolar energy. We haven't tested the orbital moments against measurements.", "The remaining notes are on the crystal's structure and ground state.", "r²SCAN puts the magnetic metals Cr, Fe and Co too low in energy beside many of their compounds, so one that has been made can seem unstable, most of all where that element is among its competing phases.", "r²SCAN can give a metal moments that are too large, or that the real one lacks, and can choose the wrong order."], "values": {"anisotropy_constant_MJ_per_m3": 0.14, "anisotropy_energy_meV_per_magnetic_atom": 0.041, "easy_axis": "c", "direction_is_clear_of_the_k_point_error": true, "orbital_moments_μB": {"spins along c": {"Co": 0.042, "Ni": 0.003}, "spins along a": {"Co": 0.048, "Ni": -0.003}}}, "structure": {"cell": {"a": 5.714}, "sites": [["Co", "4a", 0, 0, 0], ["Ni", "4b", 0.5, 0.5, 0.5], ["Zn", "4c", 0.25, 0.25, 0.25], ["Al", "4d", 0.75, 0.75, 0.75]], "relaxed_in": "r²SCAN", "starting_structure": "a calculated one from the Open Quantum Materials Database"}, "ground_state": {"method": "r²SCAN", "program": "dft", "energy_above_hull_meV_per_atom": 29, "magnetic_order": "antiferromagnetic"}, "notes_on_the_results": {"notes": ["In the calculated order, spins are opposed in 2/3 of the Co–Co pairs at 4.04 Å and in none at 5.71 Å. The real crystal's pattern can be another.", "Spin–orbit coupling is added to the collinear state by second variation. In r²SCAN the spin moments within atomic spheres are Co ±1.23 μB.", "The easy axis is c. Spins at right angles to it, along a, cost 0.041 meV per magnetic atom more, so K = 0.142 MJ/m³, to within about 0.010 from the k-points and how they are summed. The order has less symmetry than the crystal, and this is for the domain whose spins are reversed by the shortest step along [011] and kept by that along [110].", "In meV per magnetic atom, the energy along a less that along c is made of +0.042 from spin–orbit coupling in second variation with smearing, +0.003 from removing the smearing and −0.004 from the dipolar fields between the atoms (without a sample's shape). Half the change in each element's spin–orbit energy is Co +0.042, Ni −0.007, Zn +0.005, Al +0.001. That splits what two elements cause together equally between them, and would add up to the first part if second order were exact.", "Orbital moments are means over a site's atoms, projected on orthogonalised (Löwdin) atomic orbitals, in second variation, and positive where parallel to the atom's spin.", "The dipolar part is summed over the spin density of the run without spin–orbit coupling. It leaves out each atom's field on itself, taking an atom to be all the points that lie nearest to it.", "In its projected form, r²SCAN sees the spin density only along the direction that is being tested, so a tilt of the spins away from that direction has no exchange field.", "The finest k-mesh has 4,536 points. The directions' energies are summed on it by tetrahedra, which have no smearing but converge more slowly with the k-mesh. The density, the spin and orbital moments and the elements' shares have a Gaussian smearing of 0.1 eV. The PAW data and the cutoff, of 561 eV, are the defaults of the DFT code."]}, "run_times": {"this_property": ["r²SCAN single point (8 atoms, 567 k-points, spin-polarised): 18 s on 4 vCPUs (Intel Xeon).", "NumPy and SciPy, dipolar sum over the spin density: 3 s on 4 vCPUs (Intel Xeon).", "r²SCAN single point with force-theorem magnetic anisotropy, continued from the converged state (8 atoms, 567 k-points, 4,536-point k-mesh for the non-self-consistent bands, spin-polarised): 4.1 min on 4 vCPUs (Intel Xeon).", "Together these used 18 vCPU-minutes."]}}